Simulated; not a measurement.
{"formula": "K2AcBiTe4", "space_group": "P2/m", "property": "refractive index and optical absorption", "method": {"name": "r²SCAN+rVV10 by independent particles, moved to HSE06's gap, without excitons, local fields, phonons or spin–orbit coupling", "program": "dft", "known_error": "In our tests on 54 crystals with direct gaps over 1.2 eV, it missed the refractive index measured below the gap by 3% on average, while Abbe numbers were about a quarter too high, and absorption near the edge was often only half the measured."}, "notes": ["If p, d or f levels of Bi and Te form a band edge, spin–orbit coupling mixes them, which can brighten a weak or forbidden transition, though not one that parity forbids, and can shrink the spread between polarisations.", "The onsets share the error of HSE06's gap. In our tests on 56 compounds of Tl, Pb or Bi, HSE06 without spin–orbit coupling missed the measured gap by 0.5 eV on average, and was usually too wide.", "Coordinates of k are in the reciprocal axes of the conventional cell.", "The remaining notes are on the crystal's structure and ground state.", "Without spin–orbit coupling, the gap in r²SCAN+rVV10 of a compound of Pb, Bi or Po can be far wider than the real one, as it is in PbTe and Bi₂Te₃.", "With spin–orbit coupling a gap in r²SCAN+rVV10 is usually too narrow, so it needn't be nearer the real one than the gap without."], "caution": "Some of these results are doubtful; see the notes after them.", "structure": {"cell": {"a": 8.109, "b": 4.684, "c": 8.584, "beta": 108.4}, "sites": [["K", "1a", 0, 0, 0], ["K", "1e", 0.5, 0.5, 0], ["Bi", "1f", 0, 0.5, 0.5], ["Ac", "1g", 0.5, 0, 0.5], ["Te", "2m", 0.2271, 0, 0.7181], ["Te", "2n", 0.2461, 0.5, 0.2747]], "relaxed_in": "r²SCAN+rVV10", "starting_structure": "a calculated one from the Alexandria database"}, "values": {"refractive_index_at_long_wavelengths": 2.78, "electronic_permittivity": 7.73, "refractive_index_at_589_nm": 3.31, "refractive_index_at_589_nm_by_polarisation": {"nearly perpendicular to the ab plane": 2.98, "at 4° from a": 3.31, "along b": 3.6}, "birefringence_at_long_wavelengths": 0.273, "birefringence_at_589_nm": 0.617, "abbe_number": null, "onset_of_direct_absorption_at_1_per_μm_eV": 2.32, "onset_above_band_gap_eV": 0.28, "onset_of_direct_absorption_at_10_per_μm_eV": 2.58, "direct_absorption_at_589_nm_per_μm": 0, "efficiency_of_an_ideal_solar_cell_0.5_μm_thick_by_direct_absorption_percent": 14.0}, "ground_state": {"method": "r²SCAN+rVV10", "program": "dft", "energy_above_hull_meV_per_atom": 19, "magnetic_order": "none"}, "notes_on_the_results": {"notes": ["Every transition is moved up by 0.33 eV, which makes the least direct gap 2.17 eV, as in HSE06. The band gap in HSE06 is 2.04 eV, and without phonons nothing is absorbed between the two.", "The transition across r²SCAN+rVV10's least direct gap, at the zone-boundary point k = (0, 0, 0.5), is forbidden or nearly so: its Kane energy 2|p|²/m is under 0.01 eV. The first transition at that point whose mean Kane energy is 1 eV or more lies 0.29 eV higher.", "Some polarisation reaches 1 per μm at 2.28 eV, and at 2.57 eV all of them do, a spread of 0.29 eV. The first polarisation lies along b and the last at 3° from c, 90° apart.", "Up to 9 eV, the mean ε₂, smoothed by 0.1 eV, has peaks of 17 at 3.4 eV and 7.3 at 6.2 eV.", "The mean index rises by 0.7955 from 656 to 486 nm, for an Abbe number of 2.9, which doesn't count, since the crystal absorbs at or near those wavelengths.", "Sunlight (AM1.5G) offers 13.7 mA/cm² above the band gap of 2.04 eV, of which a film 500 nm thick on a mirror, with no reflection at its front, absorbs 8.8 by direct transitions. With only the radiative loss of a perfect absorber with that gap, a film's efficiency would be 14.0%.", "Spin–orbit coupling, which is left out, narrows the least direct gap by 0.70 eV, and may move the onsets by as much. The absorption at 589 nm could then be much stronger. A solar cell's efficiency could be far from this one."]}, "run_times": {"this_property": ["HSE06 single point with band energies (8 atoms, 45 k-points, bands at 9 k-points): 22 s on 32 vCPUs (Intel Xeon).", "r²SCAN+rVV10 single point with independent-particle optics, 2 runs (8 atoms, 54 k-points): 40 s (1 k-point for the optics, 30 empty bands) and 11 min (65 empty bands, k·p interpolation between the k-points) on 4 vCPUs (Intel Xeon).", "Together these used 57 vCPU-minutes."]}}